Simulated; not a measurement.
{"formula": "ScNbCo2Bi2", "space_group": "Pmn2_1", "property": "electric field gradients and quadrupole couplings", "method": {"name": "r²SCAN", "program": "dft", "known_error": "In our tests on 74 crystals, 83 quadrupole couplings of various elements lay typically 10% from the measured ones, and within 25% four times in five, though small ones can be far off."}, "notes": ["The gradients are for atoms at rest. Vzz is the tensor's principal value of largest size. A coupling is the size of eQVzz/h, for the isotope's tabulated quadrupole moment Q (Stone, IAEA, INDC(NDS)-0833, 2021, and for Bi arXiv:2503.19488). A site's number counts its element's sites in the structure's order. The gradients are calculated with harder PAW data than usual, which can change the gradients at elements other than Bi by about a tenth.", "Spin–orbit coupling is left out, which can move the gradients at and beside Bi. In our tests it moved some heavy elements' by next to nothing, and Bi's in Bi₂Se₃ by over half.", "The remaining notes are on the crystal's structure and ground state.", "r²SCAN puts the magnetic metals Cr, Fe and Co too low in energy beside many of their compounds, so one that has been made can seem unstable, most of all where that element is among its competing phases."], "caution": "Some of these results are doubtful; see the notes after them.", "values": {"sites": {"Sc": {"Vzz_1e21_V_per_m2": 0.95, "asymmetry": 0.03, "isotope": "45Sc", "quadrupole_coupling_size_MHz": 5.06, "highest_NQR_line_MHz": 1.08}, "Nb": {"Vzz_1e21_V_per_m2": -1.18, "asymmetry": 0.45, "isotope": "93Nb", "quadrupole_coupling_size_MHz": 9.1, "highest_NQR_line_MHz": 1.49}, "Co1": {"Vzz_1e21_V_per_m2": -2.55, "asymmetry": 0.47, "isotope": "59Co", "quadrupole_coupling_size_MHz": 25.9, "highest_NQR_line_MHz": 5.42}, "Co2": {"Vzz_1e21_V_per_m2": 5.22, "asymmetry": 0.4, "isotope": "59Co", "quadrupole_coupling_size_MHz": 53.1, "highest_NQR_line_MHz": 11.2}, "Bi1": {"Vzz_1e21_V_per_m2": -4.28, "asymmetry": 0.97, "Vzz_axis": "at 55° to its shortest bond (to Co)", "isotope": "209Bi", "quadrupole_coupling_size_MHz": 43.6, "highest_NQR_line_MHz": 6.69}, "Bi2": {"Vzz_1e21_V_per_m2": -3.58, "asymmetry": 0.65, "Vzz_axis": "at 56° to its shortest bond (to Co)", "isotope": "209Bi", "quadrupole_coupling_size_MHz": 36.5, "highest_NQR_line_MHz": 5.87}}}, "structure": {"cell": {"a": 4.323, "b": 8.624, "c": 6.109}, "sites": [["Sc", "2a", 0, 0.1251, 0], ["Nb", "2a", 0, 0.6251, 0.0271], ["Co", "2a", 0, 0.3864, 0.2817], ["Co", "2a", 0, 0.8574, 0.2451], ["Bi", "2a", 0, 0.1213, 0.5], ["Bi", "2a", 0, 0.6283, 0.5297]], "relaxed_in": "r²SCAN", "starting_structure": "a calculated one from the Open Quantum Materials Database"}, "ground_state": {"method": "r²SCAN", "program": "dft", "energy_above_hull_meV_per_atom": 57, "magnetic_order": "none"}, "notes_on_the_results": {"notes": ["By Löwdin's projections, Bi1's p orbital along the axis of Vzz holds 1.29 electrons, and the two across it 1.25 each on average; Bi2's p orbital along the axis of Vzz holds 1.24 electrons, and the two across it 1.23 each on average. These counts move charge from anions to cations, so they compare only between sites with like neighbours, and to about 0.03 electron. In our tests an imbalance of under 0.2 electron followed the gradient poorly.", "Where the asymmetry is near 1, Vzz's sign and axis say little.", "The remaining notes are on the crystal's structure and ground state.", "Spin–orbit coupling narrows the gap in r²SCAN little, if at all. In our tests on such compounds of Pb, Bi or Po, that gap was typically 20 to 30% narrower than HSE06's, which may itself be too wide."]}, "run_times": {"this_property": ["r²SCAN single point with electric field gradients (12 atoms, 180 k-points, 800 eV cutoff): 2.2 min on 4 vCPUs (AMD EPYC).", "r²SCAN single point (12 atoms, 180 k-points): 62 s on 4 vCPUs (AMD EPYC).", "Together these used 13 vCPU-minutes."]}}